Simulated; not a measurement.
{"formula": "K(NH3)2NH2", "space_group": "C222_1", "property": "orbital make-up of the electronic states", "method": {"name": "r²SCAN+rVV10, with Löwdin's projections of the states", "program": "our DFT code", "known_error": "In our tests on 61 crystals, our DFT code and VASP agreed within 0.05 eV on a centre and 1 point on a share nine times in ten, but another choice of orbitals often changes a share by 10 to 60% of itself, and typically moves a centre by 0.1 eV, or by 0.3 for an early metal's d and 0.7 for a metal's p."}, "notes": ["Our DFT code projects the states on free atoms' orbitals, made orthogonal by Löwdin's method, and our own script averages over energy, so counts and shares are approximate.", "A shell's centre is the mean energy of the middle 80% of its filled states, over all its element's atoms, and its marks are the means around their 10% and 90% points. Its count includes its share of the bonds, so a formally empty shell has one too.", "What a shell has below the lowest energy that is counted, as in the 2s bands of N, O and F, is left out, so its count can be short.", "Energies are from the valence-band top, and states are counted down to −12 eV, or −17 for K 3p. A shell may have gaps between its marks, so its centre is a mean and needn't be a level. Weight in a distant band can pull a mark far out, and the centre too.", "The shares of the highest filled and the lowest empty state are means over any states that are degenerate with them. Those within 0.3 eV can differ, since a flatter band nearby can outweigh that state.", "The remaining notes are on the crystal's structure and ground state.", "The gap in r²SCAN+rVV10 is typically 20 to 30% too narrow, by our tests."], "caution": "Some of these results are doubtful; see the notes after them.", "values": {"filled_shells": {"K 3p": {"electrons_per_atom": 6.0, "centre_eV": -12.81, "lower_mark_eV": -13.0, "upper_mark_eV": -12.6}, "N 2p": {"electrons_per_atom": 4.4, "centre_eV": -4.34, "lower_mark_eV": -7.4, "upper_mark_eV": -0.6}, "H 1s": {"electrons_per_atom": 0.5, "centre_eV": -6.81, "lower_mark_eV": -7.6, "upper_mark_eV": -4.4}}, "shares_within_0.3_eV_of_the_valence_band_top_percent": {"N 2p": 94, "H 1s": 3, "the rest": 3}, "shares_within_0.3_eV_of_the_conduction_band_bottom_percent": {"H 1s": 24, "N 2p": 6, "the rest": 71}, "shares_of_the_highest_filled_state_percent": {"N 2p": 96, "H 1s": 2, "the rest": 2}, "shares_of_the_lowest_empty_state_percent": {"H 1s": 22, "N 2p": 3, "the rest": 74}}, "structure": {"cell": {"a": 6.699, "b": 9.759, "c": 6.514}, "sites": [["K", "4b", 0, 0.0619, 0.25], ["N", "4a", 0.6783, 0, 0], ["N", "8c", 0.2307, 0.1799, 0.912], ["H", "8c", 0.0818, 0.4968, 0.8783], ["H", "8c", 0.1314, 0.3426, 0.4695], ["H", "8c", 0.2072, 0.2829, 0.9378], ["H", "8c", 0.2438, 0.1649, 0.7574]], "relaxed_in": "r²SCAN+rVV10", "starting_structure": "a calculated one from the Materials Project"}, "ground_state": {"method": "r²SCAN+rVV10", "program": "our DFT code", "energy_above_hull_meV_per_atom": 0, "magnetic_order": "none"}, "notes_on_the_results": {"notes": ["The highest energy at which K 3p holds most of the states is −12.53 eV, and the next band begins 4.65 eV above that.", "The rest of the states lies in shells that aren't named, such as most elements' outer s, or in no orbital, as between the atoms. At the conduction-band bottom it is so large that the named shells are a poor description. Most metals' empty p shells aren't projected on, so their neighbours' counts and shares take in part of that weight."]}, "run_times": {"this_property": ["Our DFT code, r²SCAN+rVV10 single point with density of states (24 atoms, 100 k-points, 900-point k-mesh for the density of states): 28 s on 16 vCPUs (AMD EPYC)."]}}